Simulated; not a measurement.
{"formula": "Ag2Ga12Te19", "space_group": "P1", "property": "electric field gradients and quadrupole couplings", "method": {"name": "r²SCAN+rVV10", "program": "dft", "known_error": "In our tests on 74 crystals, 83 quadrupole couplings of various elements lay typically 10% from the measured ones, and within 25% four times in five, though small ones can be far off."}, "notes": ["The gradients are for atoms at rest. Vzz is the tensor's principal value of largest size. A coupling is the size of eQVzz/h, for the isotope's tabulated quadrupole moment Q (Stone, IAEA, INDC(NDS)-0833, 2021). A site's number counts its element's sites in the structure's order.", "Spin–orbit coupling is left out, which can move the gradients at and beside Te. In our tests it moved some heavy elements' by next to nothing, and Bi's in Bi₂Se₃ by over half.", "The remaining notes are on the crystal's structure and ground state.", "r²SCAN+rVV10 puts Cu's and Ag's filled d levels too high, so such a compound's gap is typically 0.6 to 1.1 eV too narrow, and can close."], "caution": "Some of these results are doubtful; see the notes after them.", "values": {"sites": {"Ag1": {"Vzz_1e21_V_per_m2": 10.0, "asymmetry": 0.4}, "Ag2": {"Vzz_1e21_V_per_m2": -5.8, "asymmetry": 0.51}, "Ga1": {"Vzz_1e21_V_per_m2": -5.28, "asymmetry": 0.94, "Vzz_axis": "at 23° to its shortest bond (to Te)", "isotope": "69Ga", "quadrupole_coupling_size_MHz": 21.8, "highest_NQR_line_MHz": 12.4}, "Ga2": {"Vzz_1e21_V_per_m2": 4.3, "asymmetry": 0.17, "Vzz_axis": "at 83° to its shortest bond (to Te)", "isotope": "69Ga", "quadrupole_coupling_size_MHz": 17.8, "highest_NQR_line_MHz": 8.93}, "Ga3": {"Vzz_1e21_V_per_m2": 2.55, "asymmetry": 0.4, "Vzz_axis": "at 88° to its shortest bond (to Te)", "isotope": "69Ga", "quadrupole_coupling_size_MHz": 10.5, "highest_NQR_line_MHz": 5.41}, "Ga4": {"Vzz_1e21_V_per_m2": -3.92, "asymmetry": 0.12, "Vzz_axis": "at 15° to its shortest bond (to Te)", "isotope": "69Ga", "quadrupole_coupling_size_MHz": 16.2, "highest_NQR_line_MHz": 8.13}, "Ga5": {"Vzz_1e21_V_per_m2": -4.19, "asymmetry": 0.93, "Vzz_axis": "at 15° to its shortest bond (to Te)", "isotope": "69Ga", "quadrupole_coupling_size_MHz": 17.3, "highest_NQR_line_MHz": 9.84}, "Ga6": {"Vzz_1e21_V_per_m2": -6.7, "asymmetry": 0.7, "Vzz_axis": "at 16° to its shortest bond (to Te)", "isotope": "69Ga", "quadrupole_coupling_size_MHz": 27.7, "highest_NQR_line_MHz": 14.9}, "Ga7": {"Vzz_1e21_V_per_m2": 3.52, "asymmetry": 0.88, "Vzz_axis": "at 85° to its shortest bond (to Te)", "isotope": "69Ga", "quadrupole_coupling_size_MHz": 14.6, "highest_NQR_line_MHz": 8.17}, "Ga8": {"Vzz_1e21_V_per_m2": 4.1, "asymmetry": 0.81, "Vzz_axis": "at 84° to its shortest bond (to Te)", "isotope": "69Ga", "quadrupole_coupling_size_MHz": 16.9, "highest_NQR_line_MHz": 9.35}, "Ga9": {"Vzz_1e21_V_per_m2": 4.46, "asymmetry": 0.35, "Vzz_axis": "at 84° to its shortest bond (to Te)", "isotope": "69Ga", "quadrupole_coupling_size_MHz": 18.4, "highest_NQR_line_MHz": 9.41}, "Ga10": {"Vzz_1e21_V_per_m2": -4.64, "asymmetry": 0.9, "Vzz_axis": "at 23° to its shortest bond (to Te)", "isotope": "69Ga", "quadrupole_coupling_size_MHz": 19.2, "highest_NQR_line_MHz": 10.8}, "Ga11": {"Vzz_1e21_V_per_m2": -6.37, "asymmetry": 0.99, "isotope": "69Ga", "quadrupole_coupling_size_MHz": 26.3, "highest_NQR_line_MHz": 15.2}, "Ga12": {"Vzz_1e21_V_per_m2": 17.1, "asymmetry": 0.45, "Vzz_axis": "at 89° to its shortest bond (to Te)", "isotope": "69Ga", "quadrupole_coupling_size_MHz": 70.6, "highest_NQR_line_MHz": 36.5}, "Te1": {"Vzz_1e21_V_per_m2": -20.3, "asymmetry": 0.8}, "Te2": {"Vzz_1e21_V_per_m2": -32.7, "asymmetry": 0.46}, "Te3": {"Vzz_1e21_V_per_m2": -15.9, "asymmetry": 0.19}, "Te4": {"Vzz_1e21_V_per_m2": -33.9, "asymmetry": 0.53}, "Te5": {"Vzz_1e21_V_per_m2": -13.9, "asymmetry": 0.66}, "Te6": {"Vzz_1e21_V_per_m2": -29.7, "asymmetry": 0.28}, "Te7": {"Vzz_1e21_V_per_m2": -40.1, "asymmetry": 0.48}, "Te8": {"Vzz_1e21_V_per_m2": -12.9, "asymmetry": 0.41}, "Te9": {"Vzz_1e21_V_per_m2": -35.9, "asymmetry": 0.5}, "Te10": {"Vzz_1e21_V_per_m2": -17.1, "asymmetry": 0.56}, "Te11": {"Vzz_1e21_V_per_m2": -48.6, "asymmetry": 0.27}, "Te12": {"Vzz_1e21_V_per_m2": -13.6, "asymmetry": 0.21}, "Te13": {"Vzz_1e21_V_per_m2": -45.0, "asymmetry": 0.2}, "Te14": {"Vzz_1e21_V_per_m2": -31.0, "asymmetry": 0.34}, "Te15": {"Vzz_1e21_V_per_m2": -46.5, "asymmetry": 0.32}, "Te16": {"Vzz_1e21_V_per_m2": -54.8, "asymmetry": 0.17}, "Te17": {"Vzz_1e21_V_per_m2": -19.1, "asymmetry": 0.56}, "Te18": {"Vzz_1e21_V_per_m2": -46.8, "asymmetry": 0.6}, "Te19": {"Vzz_1e21_V_per_m2": -34.4, "asymmetry": 0.33}}}, "structure": {"cell": {"a": 10.175, "b": 10.136, "c": 10.51, "alpha": 90.47, "beta": 90.48, "gamma": 90.57}, "sites": [["Ag", "1a", 0, 0, 0], ["Ag", "1a", 0.3955, 0.7309, 0.2697], ["Ga", "1a", 0.0212, 0.5284, 0.7409], ["Ga", "1a", 0.1264, 0.543, 0.1063], ["Ga", "1a", 0.2589, 0.8246, 0.8311], ["Ga", "1a", 0.3461, 0.4406, 0.8221], ["Ga", "1a", 0.4414, 0.3719, 0.1574], ["Ga", "1a", 0.4993, 0.007, 0.6025], ["Ga", "1a", 0.5052, 0.0454, 0.2504], ["Ga", "1a", 0.5395, 0.1324, 0.8933], ["Ga", "1a", 0.8158, 0.2633, 0.1617], ["Ga", "1a", 0.8347, 0.9393, 0.3351], ["Ga", "1a", 0.9252, 0.8657, 0.666], ["Ga", "1a", 0.9377, 0.5382, 0.4027], ["Te", "1a", 0.0149, 0.7783, 0.4361], ["Te", "1a", 0.1165, 0.0196, 0.749], ["Te", "1a", 0.1177, 0.3667, 0.9204], ["Te", "1a", 0.1898, 0.7891, 0.0682], ["Te", "1a", 0.256, 0.6255, 0.6667], ["Te", "1a", 0.2707, 0.4829, 0.3066], ["Te", "1a", 0.3378, 0.9615, 0.4193], ["Te", "1a", 0.3539, 0.1394, 0.0651], ["Te", "1a", 0.4824, 0.2664, 0.6856], ["Te", "1a", 0.5144, 0.8777, 0.8171], ["Te", "1a", 0.525, 0.5236, 0.9798], ["Te", "1a", 0.6173, 0.276, 0.321], ["Te", "1a", 0.6527, 0.8481, 0.1824], ["Te", "1a", 0.7571, 0.037, 0.5602], ["Te", "1a", 0.7862, 0.1791, 0.9305], ["Te", "1a", 0.8458, 0.69, 0.8209], ["Te", "1a", 0.868, 0.5244, 0.166], ["Te", "1a", 0.9398, 0.3631, 0.5654], ["Te", "1a", 1.0023, 0.1173, 0.2516]], "relaxed_in": "r²SCAN+rVV10", "starting_structure": "a calculated one from the Alexandria database"}, "ground_state": {"method": "r²SCAN+rVV10", "program": "dft", "energy_above_hull_meV_per_atom": 62, "magnetic_order": "none"}, "notes_on_the_results": {"notes": ["By Löwdin's projections, Ga11's p orbital along the axis of Vzz holds 0.67 electrons, and the two across it 0.60 each on average; Ga12's p orbital along the axis of Vzz holds 0.45 electrons, and the two across it 0.67 each on average; Ga6's p orbital along the axis of Vzz holds 0.66 electrons, and the two across it 0.59 each on average. These counts move charge from anions to cations, so they compare only between sites with like neighbours, and to about 0.03 electron. In our tests such counts followed large changes of a gradient, but not always those of about 10%.", "Where the asymmetry is near 1, Vzz's sign and axis say little."]}, "run_times": {"this_property": ["r²SCAN+rVV10 single point with electric field gradients (33 atoms, 36 k-points): 2.0 min on 16 vCPUs (Intel Xeon).", "r²SCAN+rVV10 single point (33 atoms, 36 k-points): 4.8 min on 16 vCPUs (Intel Xeon).", "Together these used 1.8 vCPU-hours."]}}